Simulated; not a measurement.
{"formula": "GdMoO5", "space_group": "P2_1/c", "property": "band gap", "method": {"name": "HSE06, without phonons or spin–orbit coupling", "program": "dft", "known_error": "In our tests on 25 oxides of early transition metals to which it gave 2 to 4 eV, HSE06 missed the measured gap, mostly an edge of absorption, by 0.4 eV on average, and was usually too wide."}, "notes": ["HSE06's band edges were sought on its k-mesh, at points where the ground state's bands lie at or near their edges, and where its own levels pointed to a narrower gap. So a place that symmetry doesn't fix is usually taken from those bands, and is only rough.", "HSE06 with spin–orbit coupling isn't set up here for magnets.", "Coordinates of k are in the reciprocal axes of the conventional cell.", "The remaining notes are on the crystal's structure and ground state.", "r²SCAN can choose the wrong magnetic order, or give one to a crystal that really has none."], "caution": "The crystal's structure or ground state is in some doubt; see the notes after the results.", "values": {"band_gap_eV": 3.77, "gap_type": "indirect", "valence_top_at": "Γ", "conduction_bottom_at": "near k = (0.04, 0.08, 0.47)", "least_direct_gap_eV": 3.89, "least_direct_gap_at": "Γ", "band_gap_with_spin_orbit_eV": null}, "structure": {"cell": {"a": 5.324, "b": 12.596, "c": 6.927, "beta": 116.42}, "sites": [["Gd", "4e", 0.1575, 0.0612, 0.2839], ["Mo", "4e", 0.4176, 0.1361, 0.8554], ["O", "4e", 0.0455, 0.5549, 0.9884], ["O", "4e", 0.2101, 0.0578, 0.9551], ["O", "4e", 0.2693, 0.6596, 0.419], ["O", "4e", 0.2722, 0.2389, 0.2659], ["O", "4e", 0.4845, 0.5771, 0.8392]], "relaxed_in": "r²SCAN", "starting_structure": "a calculated one from the Alexandria database"}, "ground_state": {"method": "r²SCAN", "program": "dft", "energy_above_hull_meV_per_atom": 53, "band_gap_eV": 2.63, "magnetic_order": "antiferromagnetic", "kind_of_order_is_decided_in_this_method": false}, "notes_on_the_results": {"notes": ["The remaining notes are on the crystal's structure and ground state.", "The magnetic order is undecided, since the lowest states are too close to rank with confidence."]}, "run_times": {"this_property": ["HSE06 single point with band energies (28 atoms, 18 k-points, bands at 8 k-points, spin-polarised): 3.3 min on 16 vCPUs (AMD EPYC)."]}}